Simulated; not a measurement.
{"formula": "Hf3CoN", "space_group": "Cmcm", "property": "electric field gradients and quadrupole couplings", "method": {"name": "r²SCAN", "program": "dft", "known_error": "In our tests on 74 crystals, none a known magnet or with a U, 83 quadrupole couplings lay typically 10% from the measured ones, but small ones can be far off, and in four salts with nearly degenerate d orbitals Fe's Mössbauer splittings were mostly 1.6 to 3 times too large."}, "notes": ["The gradients are for atoms at rest. Vzz is the tensor's principal value of largest size. A coupling is the size of eQVzz/h, for the isotope's tabulated quadrupole moment Q (Stone, IAEA, INDC(NDS)-0833, 2021). A site's number counts its element's sites in the structure's order.", "Spin–orbit coupling is left out, which can move the gradients at and beside Hf. In our tests it moved some heavy elements' by next to nothing, and Bi's in Bi₂Se₃ by over half.", "The gradients are those of the magnetic state, whose order, uneven filling of the orbitals or slight distortion can give a site a gradient or an asymmetry that the structure's symmetry forbids. Where it makes a site's atoms differ, the largest is given. An NQR line leaves out the hyperfine field of that order, which would split it.", "The remaining notes are on the crystal's structure and ground state.", "r²SCAN can give a metal moments that are too large, or that the real one lacks, and can choose the wrong order."], "caution": "Some of these results are doubtful; see the notes after them.", "structure": {"cell": {"a": 3.237, "b": 11.065, "c": 8.641}, "sites": [["Hf", "4c", 0, 0.0636, 0.25], ["Hf", "8f", 0, 0.3665, 0.0637], ["Co", "4c", 0, 0.7473, 0.25], ["N", "4a", 0, 0, 0]], "relaxed_in": "r²SCAN", "starting_structure": "a calculated one, made by putting other elements into a structure from the Materials Project or the Crystallography Open Database and relaxing it with the learned potential PET-OMat"}, "values": {"sites": {"Hf1": {"Vzz_1e21_V_per_m2": 14.5, "asymmetry": 0.02, "isotope": "177Hf", "quadrupole_coupling_size_MHz": 1185, "highest_NQR_line_MHz": 254}, "Hf2": {"Vzz_1e21_V_per_m2": 9.7, "asymmetry": 0.66, "isotope": "177Hf", "quadrupole_coupling_size_MHz": 791, "highest_NQR_line_MHz": 162}, "Co": {"Vzz_1e21_V_per_m2": 7.03, "asymmetry": 0.87, "Vzz_axis": "along a", "isotope": "59Co", "quadrupole_coupling_size_MHz": 71.4, "highest_NQR_line_MHz": 14.1}, "N": {"Vzz_1e21_V_per_m2": -0.53, "asymmetry": 0.53, "isotope": "14N", "quadrupole_coupling_size_MHz": 0.26, "highest_NQR_line_MHz": 0.229}}}, "ground_state": {"method": "r²SCAN", "program": "dft", "energy_above_hull_meV_per_atom": 0, "magnetic_order": "ferromagnetic"}, "notes_on_the_results": {"notes": ["By Löwdin's projections, Co's d orbitals hold 7.81 electrons, and dxy + dx²−y² − (dxz + dyz)/2 − dz² is +0.06, with z along the axis of Vzz. These counts move charge from anions to cations, so they compare only between sites with like neighbours, and to about 0.03 electron. A positive imbalance makes Vzz more positive, but uneven p orbitals, which aren't counted, often outweigh it.", "At Hf1, Hf2 and N, a coarser mesh of k-points may change the gradient by up to a quarter, or by 0.04 × 10²¹ V/m² where it is small.", "Where the asymmetry is near 1, Vzz's sign and axis say little."]}, "run_times": {"this_property": ["r²SCAN single point with electric field gradients, 2 runs (10 atoms, spin-polarised): 97 s (1,176 k-points) and 3.3 min (2,880 k-points) on 16 vCPUs (AMD EPYC).", "r²SCAN single point (10 atoms, 600 k-points, spin-polarised): 60 s on 16 vCPUs (AMD EPYC).", "Together these used 95 vCPU-minutes."]}}